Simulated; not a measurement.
{"formula": "SnGeO4", "space_group": "Cmmm", "property": "surface energy and band edges", "of": {"face": "(1 1 0)", "terminations": ["O, with Ge at 0.84 Å beneath it as cut", "O, with Sn at 0.96 Å beneath it as cut"]}, "method": {"name": "r²SCAN on a slab, with HSE06 for the band edges that are marked so", "program": "dft", "known_error": "In our tests on ten faces, ionisation energies were on average 0.4 eV off in HSE06 and 0.8 in r²SCAN, and up to 1.1 and 1.7 too low (MgO), and seven faces' affinities 0.3 and 0.4 eV off on average, and up to 0.9 and 1.2; the surface energy is untested."}, "notes": ["The cut breaks 7.2 Ge–O (1.87 Å) and 7.2 Sn–O (2.07 Å) bonds per nm², for the two new faces together.", "The slab's two sides differ, so its energy and stress are their means, and any pair of numbers is in the order of the terminations.", "The slab is bare and stoichiometric. A learned potential (PET-OMat) chose its cut and starting positions, from which r²SCAN relaxed it, with its middle held. A reconstruction may have been missed.", "The values leave out spin–orbit coupling.", "The remaining notes are on the crystal's structure and ground state.", "The gap of an oxide of Zn, Cd, In or tetravalent Sn in r²SCAN is often half the real one."], "values": {"mean_surface_energy_J_per_m2": 1.28, "ionisation_energy_eV": [8.04, 8.49], "electron_affinity_eV": [6.21, 6.65], "ionisation_energy_hse06_eV": [8.95, 9.43], "electron_affinity_hse06_eV": [5.98, 6.46], "mean_tensile_surface_stress_averaged_over_directions_N_per_m": 0.2, "outer_atoms_move_out_from_slab_middle_A": [{"O": 0.1}, {"O": 0.15}]}, "structure": {"cell": {"a": 6.428, "b": 6.544, "c": 3.043}, "sites": [["Sn", "2a", 0, 0, 0], ["Ge", "2c", 0.5, 0, 0.5], ["O", "4h", 0.2084, 0, 0.5], ["O", "4i", 0, 0.3166, 0]], "relaxed_in": "r²SCAN", "starting_structure": "a calculated one from the Open Quantum Materials Database", "slab": {"atoms": 60, "thickness_A": 22.9, "surface_cell": {"a": 3.04, "b": 9.17, "gamma": 90.0}}}, "ground_state": {"method": "r²SCAN", "program": "dft", "energy_above_hull_meV_per_atom": 51, "magnetic_order": "none"}, "notes_on_the_results": {"notes": ["Relaxing doubles the face's cell.", "The remaining notes are on the crystal's structure and ground state.", "The crystal's relaxation began in space group P2/m with 6 atoms in the primitive cell, and ended within 0.03 Å of the higher symmetry of space group Cmmm."]}, "run_times": {"this_property": ["The learned potential PET-OMat, first guess at the structure, which DFT may not use (6 atoms): 14 s on 4 vCPUs (AMD EPYC).", "The learned potential PET-OMat, screening and relaxations of candidate slabs, 3 runs (at most 128 atoms): from 37 s (1 face) to 5.2 min (13 faces) on 16 vCPUs, summing to 6.6 min.", "r²SCAN single point, 5 runs (cell with vacuum): from 18 s (42 atoms, 28 k-points) to 38 s (60 atoms, 21 k-points) on 16 vCPUs (AMD EPYC), summing to 2.1 min.", "r²SCAN single point, 8 runs: from 7 s (12 atoms, 126 k-points) to 28 s (30 atoms, 28 k-points, cell with vacuum) on 4 vCPUs (AMD EPYC), summing to 2.2 min.", "r²SCAN relaxation in a fixed cell, 6 runs (cell with vacuum): from 16 s (30 atoms, 18 k-points, 7 steps) to 42 s (60 atoms, 12 k-points, 6 steps) on 16 vCPUs (AMD EPYC), summing to 2.8 min.", "r²SCAN single point with band energies, 3 runs (cell with vacuum): from 27 s (42 atoms, 28 k-points, bands at 28 k-points) to 89 s (60 atoms, 21 k-points, bands at 23 k-points) on 16 vCPUs (AMD EPYC), summing to 2.8 min.", "r²SCAN single point with band energies (6 atoms, 128 k-points, bands at 1 k-point): 7 s on 4 vCPUs (AMD EPYC).", "HSE06 single point (6 atoms, 128 k-points): 8 s on 16 vCPUs (AMD EPYC).", "HSE06 single point, 3 runs (8 k-points, cell with vacuum): from 2.2 min (30 atoms) to 4.6 min (36 atoms) on 16 vCPUs (AMD EPYC), summing to 9.3 min.", "Together these used 6.5 vCPU-hours.", "These runs were for 3 cuts of its faces together."]}}